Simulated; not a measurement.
{"property": "formation energy and charge levels of a defect in a 2D semiconductor or insulator", "host": "monolayer PdS₂ (pentagonal)", "formula": "PdS2", "defect": "an adatom of Au", "symbol": "Au_ad", "series": ["Adatoms on monolayer PdS₂, with what is put in changing", "Monolayers with Au as an adatom, with the host changing"], "method": "Plane-wave PAW DFT in our DFT code, on a free-standing monolayer that repeats only in its plane, with no symmetry and no vibrations. r²SCAN+rVV10 made 107 rough relaxations in a cell of 48 sites at one k-point, from different sites, remade bonds, random moves and net spins, and from the lowest neutral shapes among 120 relaxations in the learned potential PET-MAD and in another. r²SCAN+rVV10 relaxed the lowest few at each charge in the main cell of 72 sites at Γ, and HSE06, which has no dispersion here, relaxed the lowest few of those, and each charge's shape at the next. r²SCAN+rVV10 also tried HSE06's lowest. rev-vdW-DF2 relaxed only r²SCAN+rVV10's lowest, or failing that HSE06's. Each of these three functionals has its own lattice, which is held. Forces were brought under 0.025 eV/Å. The charges from −2 to +2 were tried. The screened hybrid is a single point on HSE06's structure. It is r²SCAN with a share of exact exchange that follows the sheet's calculated screening, from 7% at short range to 100% at long range. Spin–orbit coupling is only in the values that name it, which are single points with any moment along the normal. Each listed charge's lowest state in the main cell was tested by our DFT code's search for lower electronic states. A charged cell is corrected to a lone defect by our own form of the dielectric-slab correction (after Komsa and others, Phys. Rev. X 4, 031044), with r²SCAN+rVV10's static polarisabilities and the far atoms' potentials.", "lab_check_and_known_error": "This kind missed its lab check for levels, sites and ionisation energies, and passed it for the type of doping. The levels were measured by tunnelling in Mo and W dichalcogenides on substrates, while these sheets are free, and are themselves uncertain by 0.1 to 0.35 eV. With spin–orbit shifts added, HSE06's one-electron levels missed 21 measured depths by 0.30 eV on average (14% of the gap, against a mark of 10%), mostly by being shallower, and ordered 87% of clearly different pairs rightly. Its charge transition levels missed 12 by 0.29 eV (15%), the screened hybrid's by 0.27 (14%), and both ordered only 55% rightly. HSE06 had the measured type of doping in 24 of 26 cases, and the site, shape or spin in 10 of 14, some of them measured on thicker crystals, and two hosts' ionisation energies missed by 3% on average. Before doubtful measurements were set aside those were 25 of 29, 10 of 15 and, for three hosts, 6%. No formation energy was checked against a measurement. In r²SCAN+rVV10, and mostly in Mo and W dichalcogenides, a cell about twice as large moved formation energies and levels by 0.02 eV on average (under 1% of the mean energy or gap), though a shallow carrier's can move by 0.2. In that functional VASP repeated 49 formation energies to 0.02 eV on average (0.7% of their mean size), and 99 levels to under 0.01 eV (0.3% of the gap). In 59 cases from across this kind, a search with three times the starts found an HSE06 state that was over 0.1 eV lower (4% of a typical gap) at 10 of 195 charges, by up to 0.85 eV, though at none in a Mo or W dichalcogenide.", "definitions": "A defect counts as named while its guests stay near their sites and no other atom leaves its own by most of a bond. Other defects of the same atoms, such as swaps, weren't searched in full. Charge transition levels are thermodynamic, between the lowest shapes and spins found at each charge, and include the weakly screened energy of charging a sheet in vacuum. Of the band gaps, only the screened hybrid's and G₀W₀'s have that energy too, so a level just beyond another method's edge (a negative depth) can be inside a free sheet's gap. The screened hybrid's depths can be a few tenths of an eV too large, as its gap is mostly wider than G₀W₀'s and lacks spin–orbit coupling. A substrate or a dielectric would narrow the gap, and make donors and acceptors shallower. A carrier spreads over the cell if its mean weight on the outer half of the atoms is over 60% of that on all. A charge that is only such a carrier isn't counted, and a method that doesn't hold a charge has no value for its levels. A defect that is positive at mid-gap acts as a donor, and one that is negative as an acceptor, while a neutral one may still be a deep trap. There two charges are given where a level lies within 0.1 eV, and a neutral defect's spread carrier counts as given up. The screening length is 2π times the in-plane polarisability. One-electron levels are Kohn–Sham eigenvalues above that method's valence band, aligned by the far atoms with no charge correction. They're among the ten bands on either side of the last filled one, less those that spread over the cell. Without spin or spin–orbit coupling each holds two electrons. HSE06's solid reservoirs have r²SCAN+rVV10's cells, which are scaled to its own minimum unless they hold layers, chains or molecules. In a limit that is rich in one of the host's elements, the monolayer sets the other's, and no further compound is considered. A method in which the monolayer is unstable against its elements has no such limits. Heights count from the bent sheet, and nearest atoms are in Å from the defect's middle, with z along the normal. Moments are Hirshfeld's. A small v is a vacancy.", "notes": ["HSE06 suits metals poorly, so its formation energies that rest on metallic Pd are less sure, though the levels don't rest on that. In HSE06, r²SCAN+rVV10 and rev-vdW-DF2 that metal has a cohesion of about 3.0, 4.4 and 4.0 eV an atom.", "Au_ad(+1) is counted, in r²SCAN+rVV10 and the runs that start from it, with another shape. There: One Au lies 1.65 Å beyond the sheet's outer plane of atoms, with 1 S at 2.25 Å and 1 Pd at 3.01 Å. The sheet bends by 0.2 Å across the cell.", "Au_ad(0) is counted, in r²SCAN+rVV10 and the runs that start from it, with another shape. There: One S lies 0.99 Å outwards and 0.52 Å sideways from a site of S, with 1 Au at 2.26 Å and 2 Pd at 2.40 and 2.44 Å. One S lies 0.97 Å outwards and 0.50 Å sideways from a site of S, with 1 Au at 2.26 Å and 2 Pd at 2.40 and 2.44 Å. One Au lies 0.63 Å inwards and 0.83 Å sideways from a site of S, with 2 S at 2.26 Å and 4 Pd at 2.76 (×2) and 2.94 (×2) Å. Those two sites are 2.10 Å apart. The sheet bends by 0.7 Å across the cell.", "Au_ad(-1) bends or strains the whole cell, so its energy depends on the cell's size.", "At the charge +2, r²SCAN+rVV10 didn't hold a further hole at the defect.", "At the charge -2, r²SCAN+rVV10 didn't hold a further electron at the defect."], "host_values": {"lattice_constants_Å": {"HSE06": [5.427, 5.524], "r²SCAN+rVV10": [5.407, 5.526], "rev-vdW-DF2": [5.435, 5.551]}, "bonds_in_HSE06_Å": {"S–S": [2.08], "Pd–S": [2.31, 2.32]}, "band_gap_eV": {"HSE06": 2.19, "screened hybrid": 2.76, "r²SCAN+rVV10": 1.44, "rev-vdW-DF2": 1.3, "r²SCAN+rVV10 with spin–orbit coupling": 1.41, "G₀W₀ from r²SCAN, on HSE06's structure": 2.49}, "valence_band_from_the_vacuum_eV": {"HSE06": -6.2, "screened hybrid": -6.53, "r²SCAN+rVV10": -5.75, "rev-vdW-DF2": -5.78, "r²SCAN+rVV10 with spin–orbit coupling": -5.75}, "static_screening_length_in_r²SCAN+rVV10_Å": 24.8, "formation_energy_eV_per_formula_unit": {"HSE06": -1.29, "r²SCAN+rVV10": -0.65, "rev-vdW-DF2": -0.58}}, "states": [{"charge": 1, "method": "HSE06", "net_spin_μB": 0, "structure": "One Au lies 2.07 Å beyond the sheet's outer plane of atoms, leaning from its nearest atom, with 1 S at 2.25 Å.", "Bader_charges_e": ["Au +0.28"], "charge_correction_eV": 0.84, "nearest_atoms": ["Au 0.00 0.00 2.66", "S -0.43 -0.29 0.48", "S 0.76 0.98 -0.65", "Pd 0.18 -2.45 -0.01", "Pd -2.59 0.36 0.01"]}, {"charge": 0, "method": "HSE06", "net_spin_μB": 1, "structure": "One Au lies 1.95 Å beyond the sheet's outer plane of atoms, with 1 S at 2.40 Å and 1 Pd at 3.18 Å.", "largest_moments_μB": ["Au 0.63", "S 0.09", "Pd 0.08"], "Bader_charges_e": ["Au -0.08"], "nearest_atoms": ["Au 0.00 0.00 2.57", "S -1.40 -0.10 0.61", "Pd 1.83 0.50 0.02", "S -0.30 1.13 -0.69", "Pd -0.85 -2.27 -0.01"], "next_states_found": [{"higher_by_eV": {"HSE06": 0.0}, "net_spin_μB": 1, "structure": "One Au lies 2.12 Å beyond the sheet's outer plane of atoms, leaning from its nearest atom, with 1 S at 2.39 Å."}, {"higher_by_eV": {"HSE06": 0.11}, "net_spin_μB": 1, "structure": "One S lies 0.97 Å outwards and 0.53 Å sideways from a site of S, with 1 Au at 2.25 Å and 2 Pd at 2.39 and 2.41 Å. One S lies 0.96 Å outwards and 0.53 Å sideways from a site of S, with 1 Au at 2.25 Å and 2 Pd at 2.39 and 2.41 Å. One Au lies 0.63 Å inwards and 0.83 Å sideways from a site of S, with 2 S at 2.25 Å and 4 Pd at 2.78 (×2) and 2.94 (×2) Å. Those two sites are 2.08 Å apart. The sheet bends by 0.7 Å across the cell."}]}, {"charge": -1, "method": "HSE06", "net_spin_μB": 0, "structure": "One S lies 0.98 Å outwards and 0.53 Å sideways from a site of S, with 1 Au at 2.27 Å and 2 Pd at 2.41 Å. One S lies 0.97 Å outwards and 0.53 Å sideways from a site of S, with 1 Au at 2.27 Å and 2 Pd at 2.41 Å. One Au lies 0.62 Å inwards and 0.83 Å sideways from a site of S, with 2 S at 2.27 Å and 4 Pd at 2.84 (×2) and 2.93 (×2) Å. Those two sites are 2.09 Å apart. The sheet bends by 0.8 Å across the cell.", "Bader_charges_e": ["S -0.45", "S -0.45", "Au +0.10"], "charge_correction_eV": 0.77, "nearest_atoms": ["S 1.16 -1.04 1.82", "S -0.87 0.74 -1.82", "Au 0.14 -0.15 0.01", "Pd -0.01 2.69 -0.70", "Pd 0.29 -3.00 0.70", "Pd 2.95 -0.21 0.44", "Pd -2.67 -0.09 -0.44", "S -1.81 -2.30 -0.40", "S 2.09 2.00 0.40", "S 2.41 -3.66 1.26", "S -2.12 3.36 -1.25", "S 3.42 -2.39 -0.05", "S -3.14 2.09 0.06"], "next_states_found": [{"higher_by_eV": {"HSE06": 0.91}, "net_spin_μB": 0, "structure": "One Au lies 1.90 Å beyond the sheet's outer plane of atoms, bridging two atoms, with 1 S at 2.56 Å and 1 Pd at 2.93 Å. The sheet bends by 0.2 Å across the cell."}]}], "lowest_neutral_shapes_of_the_search": [{"method": "r²SCAN+rVV10, roughly, in the small cell", "above_the_lowest_eV": 0.0, "net_spin_μB": 1, "structure": "One S lies 1.00 Å outwards and 0.51 Å sideways from a site of S, with 1 Au at 2.26 Å and 2 Pd at 2.40 and 2.45 Å. One S lies 0.98 Å outwards and 0.51 Å sideways from a site of S, with 1 Au at 2.26 Å and 2 Pd at 2.40 and 2.44 Å. One Au lies 0.63 Å inwards and 0.83 Å sideways from a site of S, with 2 S at 2.26 Å and 4 Pd at 2.76 (×2) and 2.94 (×2) Å. Those two sites are 2.10 Å apart. The sheet bends by 0.6 Å across the cell."}, {"method": "r²SCAN+rVV10, roughly, in the small cell", "above_the_lowest_eV": 0.23, "net_spin_μB": 1, "structure": "One Au lies 1.76 Å beyond the sheet's outer plane of atoms, with 1 S at 2.36 Å and 1 Pd at 2.95 Å."}, {"method": "r²SCAN+rVV10, roughly, in the small cell", "above_the_lowest_eV": 0.26, "net_spin_μB": 1, "structure": "One Au lies 1.82 Å beyond the sheet's outer plane of atoms, with 1 S at 2.36 Å and 1 Pd at 3.22 Å."}, {"method": "r²SCAN+rVV10, roughly, in the small cell", "above_the_lowest_eV": 0.36, "net_spin_μB": 1, "structure": "One Au lies 2.17 Å beyond the sheet's outer plane of atoms, with 1 S at 2.30 Å and 1 Pd at 3.22 Å."}], "run_times": ["r²SCAN+rVV10 single point in our DFT code (48 atoms): 17 s on 4 vCPUs (AMD EPYC).", "r²SCAN+rVV10 rough relaxations of the search, up to eight in turn, in our DFT code, 20 runs (49 atoms): 66 to 1,905 s each on 4 vCPUs (AMD EPYC, Intel Xeon).", "relaxations with a learned potential, and not DFT (49 atoms): 12 s on one shared H100.", "relaxations with the learned potential PET-MAD, and not DFT (49 atoms): 86 s on 16 vCPUs (Intel Xeon).", "r²SCAN+rVV10 single point in our DFT code, 5 runs (72 to 73 atoms): 18 to 64 s each on 16 vCPUs (AMD EPYC, Intel Xeon).", "r²SCAN+rVV10 relaxation in our DFT code, 11 runs (73 atoms): 55 to 171 s each on 16 vCPUs (AMD EPYC, Intel Xeon).", "HSE06 single point in our DFT code (72 atoms): 10 s on one H200.", "HSE06 relaxation in our DFT code, 8 runs (73 atoms): 10 to 16 s each on one H200.", "HSE06 search for a lower electronic state in our DFT code, 3 runs (73 atoms): 18 to 35 s each on one H200.", "r²SCAN+rVV10 search for a lower electronic state in our DFT code, 3 runs (73 atoms): 71 to 140 s each on 16 vCPUs (AMD EPYC, Intel Xeon).", "screened hybrid single point in our DFT code (72 atoms): 20 s on one H100.", "screened hybrid single point with a search for a lower electronic state in our DFT code, 3 runs (73 atoms): 25 to 48 s each on one H200.", "rev-vdW-DF2 single point in our DFT code (72 atoms): 16 s on 16 vCPUs (AMD EPYC).", "rev-vdW-DF2 relaxation with a search for a lower electronic state in our DFT code, 3 runs (73 atoms): 56 to 189 s each on 16 vCPUs (AMD EPYC, Intel Xeon).", "r²SCAN+rVV10 spin–orbit single point in our DFT code (72 atoms): 13 s on one H100.", "r²SCAN+rVV10 spin–orbit single point with a search for a lower electronic state in our DFT code, 3 runs (73 atoms): 11 to 17 s each on one H200.", "HSE06 search for a lower electronic state in our DFT code (73 atoms): 1,054 s on 16 vCPUs (Intel Xeon)."]}